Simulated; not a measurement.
{"property": "binding of a point defect to a dislocation", "host": "GaP", "host_structure": "zinc-blende", "dislocation": "30° Shockley partial", "burgers_vector": "1/6⟨112⟩, 2.23 Å long", "line": "⟨110⟩", "glide_plane": "{111}", "core": "P core", "form": "glide set, with its core atoms paired along the line", "defect": "O in place of P", "series": ["Substitutes for P, and its vacancy, at the 30° Shockley partial (P core) in GaP, by defect", "O in place of P at the dislocations of GaP, by dislocation"], "definition": "The defect's energy in the perfect crystal less that at its best place found at the core, each over the same cell without it, so that a positive value means attraction. The defect is defined by the atoms added and removed, and may take any shape. The main value has the Fermi level at the middle of each method's own gap, and on each side the charge that HSE06 makes stable there, among those found. The cores' own bands keep their filling.", "cell": "A periodic cell of 576 atoms, 15.4 Å long along the line, has two straight dislocations of opposite sign, joined by a ribbon of intrinsic stacking fault. Each lies 19 Å from the nearest other, and the cell was strained to cancel its mean stress, except along the line. The two cores are chemically unlike, and can carry opposite charges, which shifts each one's electrostatic potential. One dislocation takes the defect.", "method": "Plane-wave PAW DFT in our DFT code, at 0 K, with no vibrations or spin–orbit coupling. Every run has a cutoff of 330 eV (the middle of its fade, and below the program's default for many elements) and Gaussian smearing of 0.01 eV. r²SCAN relaxed the structures, at its own lattice. The values in HSE06 and a dielectric-dependent r²SCAN hybrid (10.7% exact exchange, which is 1/ε∞ in r²SCAN) are single points on those. Each supercell's energy follows our DFT code's search for lower electronic states, magnetic ones included. The reference is a perfect supercell of 576 atoms with the same length along the line. Forces are under 0.02 eV/Å, at the k-point (¼, ¼, ¼). Charged cells have Kumagai and Oba's correction, with r²SCAN's static permittivity (a mean of 11.4), and the two cells are aligned by the potential at the atoms farthest from the cores. A charge counts only where our own test finds its carriers bound to the defect, and not spread through the cell or along a core. A carrier that only a hybrid's own relaxation would trap is missed.", "search": "At the core the learned potential PET-MAD made 62 relaxations, from unlike sites and from random leaps. At each charge of the main search another learned potential relaxed 42 starts. DFT relaxed 24 structures: the lowest of those and some sites picked for their strain or bonding, and at other charges its own lowest and some with a bond opened. The perfect crystal was searched likewise, with 12 in DFT.", "known_errors": "This kind of calculation missed its small check against measurements. In Si, r²SCAN binds neutral O 44% and neutral B 90% more strongly than measured, and neutral Au 53% more weakly, though measurements average over sites. A weaker check of sites, mostly against images of nitride alloys, passed with 9 of 10: in eight cases in GaN, AlN and diamond (four from one experiment) r²SCAN puts the solute on the observed side of the core, as its size alone would, and in GaN it picks the dislocation that gathers more Al, but not the one that gathers more Mg. Binding energies in other hosts, and the charge levels, are unchecked. In 15 repeats, a cell with 1.8 times the atoms changed r²SCAN's binding by 0.025 eV (3%) on average, and by up to 0.08 eV (20%) for a charged dopant in GaAs. In 5, a longer line changed it by 0.016 eV (1%) on average. In 29 random cases, two searches from different seeds, one twice as wide and neither with exchanges of atoms, gave main values within 0.05 eV in 25. For a vacancy and an interstitial in SiC they differed by 0.6 and 0.7 eV (19 and 66%). In 6 cases the energy at some charge differed by over 0.1 eV, so the other charges and the levels are less sure. On 67 bindings in 14 semiconductors, r²SCAN in VASP differed by 0.024 eV (2%) on average, and at most by 0.18 eV (43%), for Cu in InP. That leaves out five in which VASP ended in another spin state, and those in which it gave no value. In 58 tests of r²SCAN, PBEsol and RPBE on small cells, these settings gave forces within 0.5% of those at 600 eV with the default cores.", "doubts": ["A charged defect's binding here includes the electrostatic potential of a charged line, which depends on the distance to the other core, and in a real crystal on its screening."], "charge": {"at_the_core": -1, "in_the_perfect_crystal": 1}, "binding_energy_eV": {"r²SCAN": 2.17, "HSE06": 1.95, "dielectric-dependent r²SCAN hybrid": 2.15}, "agreement": "All find attraction. They span 0.22 eV, or 11% of their mean size.", "by_charge": {"+1": {"r²SCAN at the core": "3 Ga at 1.98–1.99 Å, 0.0 μB", "r²SCAN in the perfect crystal": "3 Ga at 2.02 Å, 0.0 μB", "binding_eV": {"r²SCAN": 0.52, "HSE06": 0.51}}, "0": {"r²SCAN at the core": "3 Ga at 1.95–1.98 Å, 1.0 μB, and metastable, as freeing carriers to a band gains 0.73 eV", "r²SCAN in the perfect crystal": "3 Ga at 1.99 Å, 1.0 μB"}, "−1": {"r²SCAN at the core": "3 Ga at 1.95–1.99 Å, 0.0 μB", "r²SCAN in the perfect crystal": "3 Ga at 1.91–2.09 Å, 0.0 μB", "binding_eV": {"r²SCAN": 2.57, "HSE06": 2.58}}, "−2": {"r²SCAN at the core": "3 Ga at 1.95–2.00 Å, 1.0 μB, but not stable while the clean core is neutral, so the core itself may hold these carriers", "r²SCAN in the perfect crystal": "not calculated"}, "−3": {"r²SCAN at the core": "3 Ga at 1.94–2.02 Å, 0.0 μB, but not stable while the clean core is neutral, so the core itself may hold these carriers", "r²SCAN in the perfect crystal": "leaves electrons in a band"}}, "charge_levels": {"about": "Transitions between the charges that count, in eV above the perfect crystal's valence edge, so with no shallow, hydrogen-like ones. HSE06 has only the charges that r²SCAN makes stable in or near its gap, at the core or in the crystal. The core's are given only within the window in which the clean core stays neutral, as judged by the clean array's bands and by opening a bond to trap two carriers.", "r²SCAN": {"crystal's_gap": 1.85, "in_the_perfect_crystal": {"+1/0": 1.05, "0/−1": 1.2}, "window": [0.29, 1.0], "at_the_core": "none found", "binding_eV_with_the_Fermi_level_at_the_window's_ends": [0.9, 2.32]}, "HSE06": {"crystal's_gap": 2.23, "in_the_perfect_crystal": {"+1/0": 1.39, "0/−1": 1.48}, "window": [0.36, 1.34], "at_the_core": {"+1/−1": 0.4}, "binding_eV_with_the_Fermi_level_at_the_window's_ends": [0.51, 2.4]}}, "by_place": {"about": "r²SCAN's binding at each unlike place that it relaxed, with the charge +1 there and in the perfect crystal. It leaves out 3 where the defect didn't hold that charge or the other dislocation changed, which may be lower.", "columns": ["x from the core's middle (Å)", "y", "the clean site's volume (% over the crystal's)", "nearest atoms", "binding (eV)"], "rows": [[0.6, -4.0, -5.2, "3 Ga at 1.98–1.99 Å", 0.52], [-3.4, -0.2, -4.1, "3 Ga at 1.97–1.99 Å", 0.47], [9.6, 8.7, 0.0, "3 Ga at 2.01–2.02 Å", 0.02, "between the dislocations"], [-2.5, 2.4, 6.4, "3 Ga at 1.97–2.09 Å", -0.05]]}, "structures_in_r²SCAN": {"about": "Of the main states. Atoms are given in Å from the guest, with z along the line, and at the core y normal to {111}. The crystal's nearest neighbours are 2.36 Å apart. A Löwdin charge depends on its basis, and suits only a comparison of the two places.", "clean_core": {"period_ang": 7.71, "in_7.71_ang_of_line": {"rings_of_3_4_5_or_7_atoms": {"5": 3}, "atoms_without_their_four_usual_neighbours": {"P bonded to 3 Ga and 1 P": 2}}, "shortest_and_longest_bonds_ang": {"Ga–P": [2.31, 2.46], "P–P": [2.26, 2.26]}, "least_and_greatest_bond_angle_deg": [90, 126]}, "at_the_core": {"ang_from_the_core's_middle": 0.9, "side": "the extra half-plane's (compressed)", "clean_site's_Voronoi_volume_percent_over_the_crystal's": 0.5, "clean_site's_neighbours": {"Ga": 3, "P": 1}, "electron's_potential_energy_at_the_clean_site_over_the_far_atoms'_eV": -0.71, "nearest_atoms": "3 Ga at 1.95–1.99 Å", "ang_off_its_site": 0.92, "host_atoms_that_moved_over_0.3_bonds": 0, "Lowdin_charge_e": -0.68, "moment_added_to_the_cell_muB": 0.0, "charge_correction_eV": 0.06, "atoms": ["O 0.00 0.00 0.00", "Ga 1.72 0.88 -0.23", "Ga -0.03 -1.95 0.12", "Ga -1.69 0.86 0.60", "P -2.95 0.24 -1.44", "P -0.16 0.14 3.35", "P 3.05 0.24 1.66", "P 1.01 -2.83 -1.85", "P -2.22 -2.85 0.32", "P 1.04 -2.91 1.99", "P 3.00 0.24 -2.15", "P 1.66 3.26 -0.65", "P -1.65 3.28 0.90", "P -3.17 0.27 2.41", "Ga -2.00 1.03 -3.47", "Ga 1.93 1.01 3.60", "Ga -3.28 -2.10 -1.61"]}, "in_the_perfect_crystal": {"nearest_atoms": "3 Ga at 2.02 Å", "ang_off_its_site": 0.4, "host_atoms_that_moved_over_0.3_bonds": 0, "Lowdin_charge_e": -0.67, "moment_added_to_the_cell_muB": 0.0, "charge_correction_eV": 0.07, "atoms": ["O 0.00 0.00 0.00", "Ga -1.12 0.79 1.47", "Ga -0.14 -2.00 -0.23", "Ga 1.84 0.80 -0.23", "Ga -1.48 1.05 -2.58", "P -0.15 0.11 3.52", "P 0.94 -2.98 1.63", "P 3.13 0.11 1.63", "P -1.26 3.19 1.54", "P -3.42 0.12 1.54", "P 0.90 -2.92 -2.19", "P 3.05 0.12 -2.19", "P 1.97 3.19 -0.32", "P -2.35 -2.92 -0.32", "Ga -0.17 -2.24 3.57", "Ga 3.17 -2.24 1.64", "Ga 2.06 0.91 3.57", "P -1.30 3.32 -2.26", "P -3.56 0.12 -2.26", "P -0.17 0.12 -4.22"]}}, "run_times": ["r²SCAN relaxation of the host alone in the dipole's cell, with a search for lower electronic states, in our DFT code (576 atoms): 46 s on one H200.", "a search of a defect's sites and shapes, with the learned potential PET-MAD, 2 runs (576 atoms): 211 to 287 s each on 16 vCPUs (AMD EPYC, Intel Xeon).", "r²SCAN relaxation of the defect in the dipole's cell, with a search for lower electronic states, in our DFT code, 24 runs (576 atoms): 43 to 283 s each on one H100.", "relaxations with a learned potential, and not DFT, 9 runs (576 atoms): 4 to 17 s each on one shared H100.", "r²SCAN relaxation of the host after the guest has left, in the dipole's cell, with a search for lower electronic states, in our DFT code, 4 runs (576 atoms): 54 to 80 s each on one H100.", "HSE06 single point of the defect in the dipole's cell, with a search for lower electronic states, in our DFT code, 3 runs (576 atoms): 98 to 99 s each on one H100.", "HSE06 single point of the host alone in the dipole's cell, with a search for lower electronic states, in our DFT code (576 atoms): 86 s on one H100.", "r²SCAN relaxation of carriers that the clean core traps, in the dipole's cell, with a search for lower electronic states, in our DFT code, 2 runs (576 atoms): 45 to 58 s each on one H200.", "HSE06 single point of carriers that the clean core traps, in the dipole's cell, with a search for lower electronic states, in our DFT code (576 atoms): 82 s on one H200.", "dielectric-dependent r²SCAN hybrid single point of the defect in the dipole's cell, with a search for lower electronic states, in our DFT code (576 atoms): 125 s on one H100.", "dielectric-dependent r²SCAN hybrid single point of the host alone in the dipole's cell, with a search for lower electronic states, in our DFT code (576 atoms): 116 s on one H200.", "r²SCAN relaxation of the host alone in the perfect supercell, with a search for lower electronic states, in our DFT code (576 atoms): 35 s on one H200.", "r²SCAN relaxation of the defect in the perfect supercell, with a search for lower electronic states, in our DFT code, 12 runs (576 atoms): 41 to 104 s each on one H100.", "HSE06 single point of the defect in the perfect supercell, with a search for lower electronic states, in our DFT code, 3 runs (576 atoms): 100 to 103 s each on one H100.", "HSE06 single point of the host alone in the perfect supercell, with a search for lower electronic states, in our DFT code (576 atoms): 79 s on one H200.", "dielectric-dependent r²SCAN hybrid single point of the defect in the perfect supercell, with a search for lower electronic states, in our DFT code (576 atoms): 123 s on one H100.", "dielectric-dependent r²SCAN hybrid single point of the host alone in the perfect supercell, with a search for lower electronic states, in our DFT code (576 atoms): 112 s on one H200."]}